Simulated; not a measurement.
{"material": "amorphous Si₆₅P₁₅Ca₁₀Y₁₀ oxide", "nominal_atomic_percent": {"Ca": 3.42, "O": 65.81, "P": 5.13, "Si": 22.22, "Y": 3.42}, "how_its_cells_were_made": "The learned potential PET-MAD-S 1.6 cooled 6 melts of about 100 atoms (starting temperature 3900 to 4300 K) at 85 to 95 K/ps, with its pressure corrected to DFT's, to 45% of their starting temperature, and then to 300 K in a few ps. VASP, in r²SCAN+rVV10 without spin, then relaxed each glass's atoms and volume at 0 K. Springs kept the hot anions from pairing. So fast a quench leaves more disorder than a real glass has, and the composition may really crystallise or unmix.", "cell": "Number 5 of 6. One cell's values scatter about the glass's.", "atoms_in_the_cell": {"Ca": 3, "O": 64, "P": 5, "Si": 22, "Y": 3}, "structure": {"method": "A learned potential's quench, last relaxed in r²SCAN+rVV10 by our DFT code.", "cubic_cell_side_angstrom": 11.175, "positions_angstrom": {"Ca": [[9.3, 3.41, 4.12], [7.05, 6.68, 9.89], [1.19, 3.2, 5.36]], "O": [[2.85, 7.28, 7.49], [7.14, 11.08, 6.93], [6.95, 8.59, 7.72], [10.15, 7.38, 0.59], [0.39, 10.41, 9.26], [1.6, 0.16, 1.82], [9.36, 0.82, 7.91], [8.04, 5.55, 4.13], [7.33, 2.42, 7.86], [3.46, 6.17, 9.74], [8.0, 6.12, 0.7], [8.88, 10.19, 10.92], [10.43, 10.15, 2.37], [3.51, 1.2, 3.28], [7.87, 9.86, 3.13], [7.68, 1.09, 0.66], [11.07, 8.44, 5.29], [4.81, 10.02, 7.42], [2.58, 0.03, 8.0], [5.34, 6.38, 0.27], [5.25, 10.23, 3.12], [2.97, 7.15, 0.79], [7.8, 3.42, 2.2], [9.9, 5.18, 10.56], [3.7, 5.27, 5.95], [5.37, 3.42, 6.1], [7.32, 0.4, 9.51], [8.27, 4.3, 6.3], [9.97, 5.25, 1.91], [1.56, 9.23, 3.43], [0.58, 1.7, 8.05], [6.28, 7.72, 3.03], [3.9, 9.58, 0.7], [9.46, 9.29, 7.08], [0.36, 7.02, 3.05], [9.71, 3.42, 8.25], [2.08, 7.04, 5.02], [1.45, 4.04, 10.48], [0.85, 6.98, 9.31], [10.31, 2.4, 5.9], [0.48, 10.67, 6.62], [1.3, 5.18, 6.98], [6.3, 1.48, 2.98], [2.74, 8.66, 9.81], [9.72, 10.68, 4.85], [8.5, 6.93, 6.42], [3.11, 2.39, 5.96], [8.89, 1.13, 2.96], [4.79, 0.77, 1.15], [4.72, 1.52, 7.66], [3.59, 4.72, 0.64], [5.12, 4.74, 3.92], [2.41, 2.51, 1.28], [6.12, 5.78, 5.99], [1.37, 4.89, 1.88], [7.45, 4.96, 8.74], [11.12, 4.68, 4.17], [8.97, 7.65, 9.01], [1.19, 9.09, 0.79], [5.19, 1.0, 5.27], [6.4, 10.16, 0.09], [6.34, 9.2, 5.25], [4.48, 0.01, 9.8], [0.98, 2.09, 3.51]], "P": [[5.05, 4.79, 5.41], [4.53, 1.98, 6.14], [3.89, 6.1, 0.07], [9.53, 6.0, 0.6], [7.66, 11.02, 10.91]], "Si": [[2.38, 6.19, 6.37], [2.4, 7.29, 9.02], [10.49, 9.8, 5.95], [6.42, 9.2, 3.6], [10.29, 2.06, 7.43], [0.99, 7.92, 4.22], [8.11, 3.84, 7.88], [2.67, 8.69, 0.25], [4.83, 10.76, 0.12], [9.22, 10.73, 3.32], [0.86, 9.98, 2.17], [2.08, 1.54, 2.56], [6.25, 9.74, 6.75], [2.07, 3.97, 0.76], [0.98, 0.08, 8.06], [4.14, 0.08, 8.22], [4.94, 0.62, 2.82], [7.76, 0.88, 8.01], [8.5, 8.09, 7.54], [7.76, 5.71, 5.67], [0.17, 5.44, 2.81], [7.62, 1.85, 2.16]], "Y": [[0.22, 4.84, 9.03], [10.52, 8.78, 10.14], [6.68, 5.68, 2.46]]}}, "density": {"method": "The volume that VASP's r²SCAN+rVV10 gave after the learned potential's quench.", "known_error": "It was 4% from the measured density (root mean square) in 45 oxide glasses and dense films.", "g_per_cm3": 2.6}, "thermal_conductivity": {"method": "Calculated by the harmonic theory of Allen and Feldman, in r²SCAN+rVV10 without spin, by our plane-wave PAW DFT code. That relaxed the cell's atoms again at its volume, to 0.003 eV/Å, and found its force constants by perturbation theory, at 500 eV and Γ. They were interpolated to 4×4×4 wavevectors, with the long-ranged forces of the Born charges. A mode's diffusivity sums its couplings to the others by the heat flux, and we gave that sum's delta function a Gaussian's standard deviation of 1.5 meV, which is four spacings of the lower half of the modes. The modes have Bose–Einstein statistics, and the structure is frozen at every temperature. Anharmonicity, the long free paths of sound waves, any electrons' heat and a film's interfaces are left out.", "known_error": "It usually reads low, and it failed its check on films. For about 55 bulk oxide glasses at room temperature, it gave a median 0.8 of the measured value, and 0.65 to 1.1 for eight in ten. About a quarter of those were measured as diffusivities, which we multiplied by our own heat capacities. For 19 oxide and nitride films the median was 0.8 too, but that range was 0.5 to 1.6, and it predicted the changes between one laboratory's films no better than assuming none. In–Zn and In–Ga–Zn oxides read 0.45 to 0.75, and no oxide of Hf or Zr could be checked. Other temperatures are nearly unchecked, and the cold values can be much lower still, as Si₃N₄'s was at 100 K.", "at_300_k_w_per_m_k": 0.776, "along_x_y_and_z_at_300_k_w_per_m_k": [0.788, 0.756, 0.785], "by_temperature_w_per_m_k": {"100 K": 0.419, "150 K": 0.559, "200 K": 0.655, "250 K": 0.724, "300 K": 0.776, "400 K": 0.85, "500 K": 0.898, "600 K": 0.93}}, "dielectric_response": {"method": "Perturbation theory in r²SCAN+rVV10 by our DFT code, on a shifted 2×2×2 mesh, with the ions' part from the harmonic modes at Γ. One soft mode can dominate that part in a cell.", "known_error": "These weren't themselves checked against measurements. In 356 oxide cells both constants were a median 2% above those of a method in VASP, whose static constant erred by about 25% against measured oxides. That one was 1.6 to 1.8 times too high for five of nine films with much La or Zr, and only 0.4 to 0.6 of the four highest measured constants, those of Nb₂O₅, SrTa₂O₆, LaLuO₃ and a bismuth borate.", "electronic_dielectric_constant": 2.37, "static_dielectric_constant": 5.48, "mean_born_charges_e": {"Ca": 2.37, "O": -1.68, "P": 3.55, "Si": 3.26, "Y": 3.66}}, "run_times": ["r²SCAN+rVV10 relaxation, perturbation theory with a field and Allen–Feldman sums in our DFT code (97 atoms): 425 s on 16 vCPUs (AMD EPYC)."]}